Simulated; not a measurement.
{"formula": "Sr2GeS4", "space_group": "Pnma", "property": "relaxed structure and formation energy", "method": {"name": "r²SCAN+rVV10", "program": "dft"}, "notes": ["The hull is built from a list of measured and predicted phases of these elements, in the same method. Most of those were relaxed by a learned potential and then loosely by DFT, which in a few left the potential's cell as it was.", "A label such as Sr1 counts that element's sites, in the structure's order.", "The gap in r²SCAN+rVV10 is typically 20 to 30% too narrow, by our tests."], "caution": "Some of these results are doubtful; see the notes after them.", "structure": {"cell": {"a": 8.756, "b": 6.665, "c": 11.897}, "sites": [["Sr", "4c", 0.0562, 0.25, 0.1617], ["Sr", "4c", 0.3606, 0.25, 0.895], ["Ge", "4c", 0.2589, 0.25, 0.5559], ["S", "4c", 0.0025, 0.25, 0.8916], ["S", "4c", 0.2326, 0.25, 0.3726], ["S", "8d", 0.1465, 0.5179, 0.6202]], "relaxed_in": "r²SCAN+rVV10", "before_relaxation": {"source": "a calculated one from the Open Quantum Materials Database", "space_group": "Pnma", "cell": {"a": 8.631, "b": 6.764, "c": 12.357}, "sites": [["Sr", "4c", 0.0318, 0.25, 0.1681], ["Sr", "4c", 0.3796, 0.25, 0.9321], ["Ge", "4c", 0.2772, 0.25, 0.5666], ["S", "4c", 0.0302, 0.25, 0.9122], ["S", "4c", 0.2039, 0.25, 0.394], ["S", "8d", 0.1644, 0.5134, 0.6379]]}}, "values": {"formation_energy_eV_per_atom": -1.603, "energy_above_hull_meV_per_atom": 52, "cohesive_energy_eV_per_atom": 4.5, "band_gap_eV": 2.65, "gap_is_direct": true, "least_direct_gap_eV": 2.65, "density_g_per_cm3": 3.6, "volume_Å3_per_atom": 24.79, "magnetic_order": "none", "dimensions_of_bonding": 3, "is_polar": false, "nearest_neighbours_Å": {"Ge–S": 2.18, "Sr–S": 2.86}, "neighbours": {"Sr1": "9 S at 2.86 to 3.50 Å", "Sr2": "8 S at 3.08 to 3.63 Å and 1 Ge at 3.54 Å [3 more S at 4.17 to 4.27 Å]", "Ge": "4 S (2 at 2.18, 1 at 2.19 and 1 at 2.22 Å) [GeS₄ tetrahedron]", "S1": "1 Ge at 2.22 Å and 5 Sr at 3.14 to 3.63 Å", "S2": "1 Ge at 2.19 Å and 4 Sr (1 at 2.86, 1 at 2.95 and 2 at 3.44 Å)", "S3": "1 Ge at 2.18 Å and 4 Sr (3 at 3.07 to 3.09 and 1 at 3.50 Å)"}, "lowest_mixture_of_other_formulas": [{"formula": "SrGe2S5", "space_group": "Fd-3m", "share_of_atoms": 0.571, "formation_energy_eV_per_atom": -0.945, "structure_is_by_analogy": true}, {"formula": "SrS", "space_group": "Fm-3m", "share_of_atoms": 0.429, "formation_energy_eV_per_atom": -2.489, "structure_is_from": "the Materials Project"}], "energy_above_that_mixture_meV_per_atom": 4}, "measured": ["Measured on Sr2GeS4 (monoclinic, P21/m): density 3.51 g/cm³.", "Measured on Sr2GeS4 (monoclinic, P21/m): density 3.56 g/cm³ (calculated from X-ray cell)."], "notes_on_the_results": {"notes": ["DFT reaches this structure both by itself and after a learned potential has taken the relaxation's first steps. No distortion of lower symmetry was looked for, except any that an order of spins or orbitals brings, so the crystal may be unstable against one.", "The crystal's relaxation moved far from the starting structure.", "Through its 9 S, Sr1 shares faces with 5 Sr, edges with 5 Sr and 3 Ge, and corners with 5 Sr and 3 Ge. Through its 8 S, Sr2 shares faces with 3 Sr, edges with 5 Sr and 3 Ge, and corners with 7 Sr and 2 Ge. Through its 4 S, Ge shares edges with 6 Sr, and corners with 5 Sr.", "The formation energy is relative to fcc Sr (ferromagnetic in r²SCAN+rVV10, unlike the real metal; the moments lower that metal by about 8 meV per Sr atom), diamond Ge and orthorhombic S₈.", "The crystal lies 52 meV per atom above another structure of this formula, one from the Materials Project in space group P2_1/m. That structure has a formation energy of −1.655 eV per atom and 24.8 Å³ per atom, and is listed with 14 atoms in its primitive cell. On its own mesh of k-points, that structure's gap is 2.8 eV in r²SCAN+rVV10. The Materials Project or the COD lists a sample in that space group.", "No moments survive from a start with parallel spins.", "The band gap is direct, at Γ."], "on_the_method": {"known_error": "On compounds with a large volume per atom in our tests, it missed measured formation enthalpies by 0.06 eV per atom and volumes by 1.7% on average. Its competing phases and elements may have used any of our builds. Put on one zero, their energies agreed within 0.13 meV per atom in nine of ten, but about one magnetic run in fifty ended in another state."}}, "run_times": {"relaxation_and_ground_state": ["The learned potential PET-MAD, first guess at the structure, which DFT may not use (28 atoms): 15 s on 4 vCPUs (Intel Xeon).", "r²SCAN+rVV10 single point, 3 runs (28 atoms): from 8 s (72 k-points) to 18 s (18 k-points, spin-polarised) on 16 vCPUs, summing to 41 s.", "r²SCAN+rVV10 relaxation, 2 runs (28 atoms, 7 steps): 27 s (18 k-points) and 30 s (12 k-points) on 16 vCPUs (Intel Xeon).", "r²SCAN+rVV10 single point with band energies, 2 runs (28 atoms, 18 k-points): 11 s (bands at 4 k-points) and 22 s (bands at 38 k-points) on 16 vCPUs (Intel Xeon).", "Together these used 36 vCPU-minutes."]}}